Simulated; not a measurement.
{"formula": "PbBr2", "space_group": "Pnma", "property": "the gap and the moments in a hybrid functional", "method": {"name": "a hybrid functional, starting from the crystal as relaxed in r²SCAN+rVV10", "program": "dft", "settings": {"hybrid": "r2SCANh"}, "run_in": "r²SCANh", "as_run": ["The DFT code calculated the crystal as relaxed in r²SCAN+rVV10, with no atom moved, in r²SCANh, which has 10% exact exchange at every range, with the rest of exchange and correlation from r²SCAN."], "in_general": "Bands and any moments are made self-consistent in the hybrid from the ground state's magnetic order, with atoms held and without spin–orbit coupling. The less a crystal screens, the more exact exchange it needs. In our tests against 125 nonmagnetic solids' measured gaps, HSE06 was mostly nearer where PBE0 gave under 5 eV, which averaged 0.5 too wide. PBE0 was nearer above. Beyond 6.5 eV both fell short. The DFT code gives the levels and the moments, and our own scripts find the band edges among them.", "caveats": ["Spin–orbit coupling, which is left out, may narrow this gap. In our tests on 186 insulators with lead, pooled over methods from PBE and r²SCAN to hybrids and G₀W₀, it took 0.3 eV off the gap in the median, and up to 1.4."]}, "notes": ["The DFT code calculated the crystal as relaxed in r²SCAN+rVV10, with no atom moved, in r²SCANh, which has 10% exact exchange at every range, with the rest of exchange and correlation from r²SCAN."], "structure": {"cell": {"a": 8.004, "b": 4.725, "c": 9.581}, "sites": [["Pb", "4c", 0.2344, 0.25, 0.0895], ["Br", "4c", 0.0172, 0.25, 0.8384], ["Br", "4c", 0.1419, 0.25, 0.4206]], "relaxed_in": "r²SCAN+rVV10", "starting_structure": "a measured one from the Crystallography Open Database"}, "values": {"band_gap_by_r²SCANh_in_eV": 4.15}, "notes_on_the_results": {"notes": ["Band gap (r²SCANh): 4.15 eV, indirect, from a point near k = (0.39, 0.45, 0.03) to a point near k = (0.37, 0, 0.41). The least direct gap is 4.27 eV, at a point near k = (0.37, 0, 0.37). Spin–orbit coupling, which is left out, may narrow this gap. In our tests on 186 insulators with lead, pooled over methods from PBE and r²SCAN to hybrids and G₀W₀, it took 0.3 eV off the gap in the median, and up to 1.4. r²SCAN+rVV10's own gap is 3.54 eV, and its least direct gap is 3.66 eV. Here k is in the reciprocal axes of the conventional cell."]}, "run_times": {"this_calculation": ["r²SCANh single point with band energies (12 atoms, 16 k-points, bands at 11 k-points): 88 s on 16 vCPUs (Intel Xeon)."]}}